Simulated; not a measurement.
{"formula": "Ca2CdCl6", "space_group": "C2/m", "property": "relaxed structure and formation energy", "method": {"name": "r²SCAN+rVV10", "program": "dft", "known_error": "On layered crystals in our tests, it missed measured formation enthalpies by 0.08 eV per atom and volumes by 1.9% on average. Its competing phases and elements may have used any of our builds. Put on one zero, their energies agreed within 0.13 meV per atom in nine of ten, but about one magnetic run in fifty ended in another state."}, "notes": ["DFT took every step of the relaxation. No distortion of lower symmetry was looked for, except any that an order of spins or orbitals brings, so the crystal may be unstable against one.", "The hull is built from a list of measured and predicted phases of these elements, in the same method. Most of those were relaxed by a learned potential and then loosely by DFT, which in a few left the potential's cell as it was.", "A label such as Cl1 counts that element's sites, in the structure's order.", "The formation energy is relative to fcc Ca, hcp Cd and Cl₂ molecules.", "Our list of phases has no other structure of this formula, so none was compared.", "The gap of a halide in r²SCAN+rVV10 is typically 25 to 35% too narrow, by our tests."], "caution": "Some of these results are doubtful; see the notes after them.", "values": {"formation_energy_eV_per_atom": -2.317, "energy_above_hull_meV_per_atom": 31, "cohesive_energy_eV_per_atom": 3.83, "band_gap_eV": 4.54, "gap_is_direct": true, "least_direct_gap_eV": 4.54, "density_g_per_cm3": 2.81, "volume_Å3_per_atom": 26.61, "magnetic_order": "none", "dimensions_of_bonding": 2, "is_polar": false, "nearest_neighbours_Å": {"Cd–Cl": 2.63, "Ca–Cl": 2.72}, "neighbours": {"Ca": "6 Cl (2 at 2.72, 2 at 2.73 and 2 at 2.74 Å) [CaCl₆ octahedron, angles 84 to 97°]", "Cd": "6 Cl (2 at 2.63 and 4 at 2.67 Å) [CdCl₆ octahedron, angles 83 to 97°]", "Cl1": "1 Cd at 2.63 Å and 2 Ca at 2.73 Å", "Cl2": "3 Ca (2 at 2.72 and 1 at 2.74 Å)", "Cl3": "2 Cd at 2.67 Å and 1 Ca at 2.74 Å"}, "shortest_distances_of_other_pairs_Å": {"Ca–Cd": 3.94, "Ca–Ca": 3.99, "Cd–Cd": 3.99}, "lowest_mixture_of_other_formulas": [{"formula": "CaCl2", "space_group": "Pbca", "share_of_atoms": 0.667, "formation_energy_eV_per_atom": -2.808, "structure_is_by_analogy": true}, {"formula": "CdCl2", "space_group": "R-3m", "share_of_atoms": 0.333, "formation_energy_eV_per_atom": -1.429, "structure_is_from": "the Materials Project"}], "energy_above_that_mixture_meV_per_atom": 31, "lower_form_from_a_second_start": {"space_group": "C2/m", "cell": {"a": 11.664, "b": 4.007, "c": 10.846, "beta": 110.26}, "sites": [["Ca", "4i", 0.3356, 0, 0.6716], ["Cd", "2a", 0, 0, 0], ["Cl", "4i", -0.0035, 0, 0.2417], ["Cl", "4i", 0.3315, 0, 0.4168], ["Cl", "4i", 0.3401, 0, 0.9257]]}}, "structure": {"cell": {"a": 13.457, "b": 3.993, "c": 9.038, "beta": 99.56}, "sites": [["Ca", "4i", 0.3338, 0, 0.6725], ["Cd", "2a", 0, 0, 0], ["Cl", "4i", 0.0259, 0, 0.2951], ["Cl", "4i", 0.3054, 0, 0.3653], ["Cl", "4i", 0.3668, 0, 0.98]], "relaxed_in": "r²SCAN+rVV10", "before_relaxation": {"source": "a calculated one from the Alexandria database", "space_group": "C2/m", "cell": {"a": 13.945, "b": 4.068, "c": 10.109, "beta": 106.82}, "sites": [["Ca", "4i", 0.3334, 0, 0.6716], ["Cd", "2a", 0, 0, 0], ["Cl", "4i", 0.0267, 0, 0.2716], ["Cl", "4i", 0.3053, 0, 0.3889], ["Cl", "4i", 0.3663, 0, 0.9562]]}}, "notes_on_the_results": {"notes": ["Through its 6 Cl, Ca shares edges with 4 Ca and 2 Cd. Through its 6 Cl, Cd shares edges with 4 Ca and 2 Cd.", "The strongest bonds, judged by their lengths, form layers, and the shortest contact between those is Cl–Cl at 3.71 Å.", "Started from a learned potential's guess instead, DFT relaxes the crystal into another form, with space group C2/m and 26.42 Å³ per atom, which is 4 meV per atom lower.", "Neighbours in that form: Ca has 6 Cl (4 at 2.73, 1 at 2.74 and 1 at 2.75 Å) [CaCl₆ octahedron, angles 83 to 97°]. Cd has 6 Cl (2 at 2.64 and 4 at 2.66 Å) [CdCl₆ octahedron, angles 82 to 98°]. Cl1 has 1 Cd at 2.64 Å and 2 Ca at 2.73 Å. Cl2 has 3 Ca (2 at 2.73 and 1 at 2.75 Å). Cl3 has 2 Cd at 2.66 Å and 1 Ca at 2.74 Å. The shortest Ca–Cd distance is 3.96 Å.", "In that form the strongest bonds, judged by their lengths, form layers, and the shortest contact between those is Cl–Cl at 3.66 Å.", "The other values and the later notes are of the crystal, and not of that form.", "The CaCl₂ in the mixture lies 10 meV per atom below a measured form, which is in space group Pnnm (COD 1011280).", "No moments survive from a start with parallel spins.", "The band gap is direct, at Γ."]}, "run_times": {"relaxation_and_ground_state": ["The learned potential PET-MAD, first guess at the structure, which DFT may not use (9 atoms): 14 s on 4 vCPUs (AMD EPYC).", "r²SCAN+rVV10 single point, 2 runs (9 atoms, 36 k-points, spin-polarised): 8 s each on 4 vCPUs (AMD EPYC).", "r²SCAN+rVV10 relaxation, 3 runs (9 atoms): from 7 s (30 k-points, 5 steps) to 9 s (36 k-points, 7 steps) on 4 vCPUs (AMD EPYC), summing to 24 s.", "r²SCAN+rVV10 relaxation, 3 runs (9 atoms): from 6 s (48 k-points, 4 steps) to 15 s (180 k-points, 2 steps) on 16 vCPUs (Intel Xeon), summing to 28 s.", "r²SCAN+rVV10 single point with band energies (9 atoms, 48 k-points, bands at 98 k-points): 9 s on 16 vCPUs (Intel Xeon).", "r²SCAN+rVV10 single point with band energies (9 atoms, 48 k-points, bands at 14 k-points): 6 s on 4 vCPUs (AMD EPYC).", "Together these used 14 vCPU-minutes."]}}